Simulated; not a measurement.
{"subject": "Diffusion of Ge in place of Si, with one Si vacancy, along the coincidence interface of tetragonal MoSi2(110) with Ti-terminated TiN(111)", "series": ["Vacancies, alone or with a guest, diffusing along the coincidence interface of tetragonal MoSi2(110) with Ti-terminated TiN(111), in which the moving element changes", "Diffusion of Ge in place of Si, with one Si vacancy, along interfaces of MoSi2 (C11b), in which the liner or cap changes"], "method": "Plane-wave PAW r²SCAN, at a cutoff of 510 eV, with no spin–orbit coupling, zero-point energy, tunnelling or entropy. The periodic cell has 135 sites and one defect, 9.0 Å from its images. Its size is fixed, as are the atoms at its second interface, 13.6 Å away through the MoSi2 and 9.6 Å on the other side. The perfect crystal's cell has 81 sites, and meshes that are about as dense. The perfect crystal's lowest form was also relaxed in r²SCAN in a cell of 432 sites. That changes its lowest energy by -0.52 eV in r²SCAN, -0.43 eV in PBEsol and -0.43 eV in RPBE, and the segregation energies count from there. The perfect crystal's barriers are still the smaller cell's. A learned potential proposed the defect's forms and the hops between them, some of several atoms at once, from 4.5 Å into the MoSi2, where heights are negative, to 1.0 Å beyond the interface. The guest wasn't tried on the sites of the TiN or inside that, where it may lie lower. An optimiser of ours then relaxed on r²SCAN's forces the forms that might be lowest, and the forms and saddles of the lowest routes, aiming at 0.03 eV/Å, on 6 k-points and with a Gaussian smearing of 0.25 eV. Those runs had no spin. It passed by those of the host's hops that the potential, corrected by the case's DFT results, put about 0.3 eV or more under their route's top. Hops in which atoms pass from site to site in a ring round the cell, or that take an antisite about half its width from the rest of the defect, were left out. Each relaxed hop was traced from end to end, in steps that move no atom by more than about 1 Å, so a short one may have no points but its ends and its top. No frequencies were calculated. Each energy is a single point on 35 k-points, with a search for lower electronic states, extrapolated from a smearing of 0.15 eV. There the program solves a few k-points and interpolates to the rest, and the search's trials take a coarser mesh. The other methods are such single points on r²SCAN's deciding structures, on 35 k-points, scaled to their own volume of MoSi2: PBEsol (480 eV, lengths × 0.9978) and RPBE (480 eV, lengths × 1.0101). Lengths, charges and moments are r²SCAN's. A route is a chain of hops that carries Ge on without end, at least partly along the named direction, and its migration barrier is its highest point over that defect's lowest form. A guest and its vacancy or extra atom travel together, within about half the cell's width, so routes on which they part are left out. Of the host's atoms only Si was sent from site to site, so forms and routes with antisites weren't sought, though any that turned up count. They could raise or lower the barrier. Each migration barrier counts from the lowest state in its own cell, so where the interface binds the mover it can have a higher one than the crystal and still carry more.", "known_errors": "In random cases without a gap, a second search, twice as hard and on another potential, changed the easiest direction's value by 0.03 eV on average (2% of the mean value), and by over 0.1 eV in 4 of 32, and the other direction's by 0.02 eV on average (1% of the mean value), and by over 0.1 eV in 3 of 32. In tests, mostly of metals' grain boundaries, a new search in a cell of about twice the area changed the easiest direction's value by 0.15 eV on average (8% of the mean value), and by over 0.1 eV in 7 of 12, and the other direction's by 0.13 eV on average (6% of the mean value), and by over 0.1 eV in 3 of 11. One ordered boundary or interface at 0 K isn't a real one, which is more disordered and has many routes. In MoSi2 and WSi2 a defect's energy can converge slowly with the cell's size. So a weak binding's sign may differ at a lower coverage. ", "lab_check": "This sort missed its lab check, of activation energies along wires' interfaces. Differences between liners or caps were off by 0.39 eV, or 128% of their measured size. Real liners and caps are often amorphous, and ours are crystals.", "clean_interface": {"method": "r²SCAN", "surface_cells_of_wire_and_partner": [4, 9], "angle_between_their_shortest_lattice_vectors_deg": 0.1, "wire_strain_percent": 0, "partner_principal_strains_percent": [0.9, 0.6], "wire_thickness_A": 13.6, "partner_thickness_A": 9.6, "wire_atoms_in_a_full_layer": 12, "wire_atoms_added_at_the_interface": 0, "wires_outer_layers": [{"atoms": 12, "spacing_from_the_partners_first_layer_A": 2.34}], "pairs_across_the_interface": {"Mo-N": {"shortest_A": 3.6}, "Mo-Ti": {"shortest_A": 2.52, "within_3.77_A": {"pairs_per_nm2": 24.0, "mean_A": 3.26}}, "Si-N": {"shortest_A": 3.49}, "Si-Ti": {"shortest_A": 2.47, "within_3.25_A": {"pairs_per_nm2": 19.8, "mean_A": 2.66}}}, "work_of_separation_J_m2": 4.33, "work_of_parting_one_layer_within_the_wire_J_m2": 3.93, "found_by": "learned potentials' searches over translations and the number of the wire's formula units, with the lowest forms relaxed in r²SCAN. The orientation and termination were chosen, and the interface was kept sharp."}, "in_the_perfect_crystal": [{"defect": "Ge in place of Si, with one Si vacancy", "searched": {"PET-MAD": {"starts": 42, "forms": 11, "paths": 19}, "r²SCAN": {"forms": 3, "paths": 2, "further_tops_looked_at": 1}}, "forms": [{"form": "A", "Ge": {"neighbours_A": {"Mo": [2.6, 2.6, 2.6, 2.6, 2.76], "Si": [2.7, 2.7, 2.7, 2.7, 3.2, 3.2, 3.2, 3.2]}, "next_atom_beyond_those_A": 3.98, "Voronoi_volume_A3": 15.4, "from_the_nearest_Si_site_A": 0.14, "Bader_charge_e": -0.25}, "emptiest_Si_site_before_it_was_emptied": {"neighbours_A": {"Si": [2.58, 2.63, 2.63, 2.63, 2.63, 3.2, 3.2, 3.2, 3.2], "Mo": [2.6, 2.6, 2.6, 2.6, 2.62]}, "next_atom_beyond_those_A": 4.11, "Voronoi_volume_A3": 13.4}, "nearest_atom_to_that_site_now_A": 2.44, "Ge_to_that_A": 2.44, "over_the_lowest_form_eV": {"r²SCAN": 0.0}}, {"form": "B", "Ge": {"neighbours_A": {"Mo": [2.57, 2.61, 2.67, 2.68, 2.8], "Si": [2.6, 2.6, 2.67, 2.75, 3.01, 3.01, 3.32, 3.32]}, "next_atom_beyond_those_A": 4.05, "Voronoi_volume_A3": 15.3, "from_the_nearest_Si_site_A": 0.19, "Bader_charge_e": -0.16}, "emptiest_Si_site_before_it_was_emptied": {"neighbours_A": {"Si": [2.58, 2.63, 2.63, 2.63, 2.63, 3.2, 3.2, 3.2, 3.2], "Mo": [2.6, 2.6, 2.6, 2.6, 2.62]}, "next_atom_beyond_those_A": 4.11, "Voronoi_volume_A3": 13.4}, "nearest_atom_to_that_site_now_A": 2.44, "Ge_to_that_A": 2.44, "over_the_lowest_form_eV": {"r²SCAN": 0.05}}, {"form": "C", "Ge": {"neighbours_A": {"Si": [2.6, 2.6, 2.61, 2.67, 2.67, 3.2, 3.2, 3.32], "Mo": [2.61, 2.61, 2.64, 2.67, 2.67]}, "next_atom_beyond_those_A": 3.99, "Voronoi_volume_A3": 13.9, "from_the_nearest_Si_site_A": 0.07, "Bader_charge_e": -0.25}, "emptiest_Si_site_before_it_was_emptied": {"neighbours_A": {"Si": [2.58, 2.63, 2.63, 2.63, 2.63, 3.2, 3.2, 3.2, 3.2], "Mo": [2.6, 2.6, 2.6, 2.6, 2.62]}, "next_atom_beyond_those_A": 4.11, "Voronoi_volume_A3": 13.4}, "nearest_atom_to_that_site_now_A": 2.46, "Ge_to_that_A": 3.14, "over_the_lowest_form_eV": {"r²SCAN": 0.22}}], "main_hops": [{"hop": 1, "between_forms": ["B", "B"], "atoms_that_move_A": [["Ge", 2.25]], "Ge_at_the_top": {"neighbours_A": {"Mo": [2.39, 2.39], "Si": [2.62, 2.62, 2.65, 2.65]}, "next_atom_beyond_those_A": 3.21, "Voronoi_volume_A3": 16.9, "Bader_charge_e": -0.04}, "top_over_its_two_ends_eV": {"r²SCAN": [0.45, 0.45]}, "top_over_the_lowest_form_eV": {"r²SCAN": 0.5}}, {"hop": 2, "between_forms": ["C", "B"], "atoms_that_move_A": [["Si", 2.39]], "Si_at_the_top": {"neighbours_A": {"Mo": [2.37, 2.39], "Si": [2.42, 2.45]}, "next_atom_beyond_those_A": 2.76, "Voronoi_volume_A3": 16.5, "Bader_charge_e": 0.04}, "top_over_its_two_ends_eV": {"r²SCAN": [0.51, 0.68]}, "top_over_the_lowest_form_eV": {"r²SCAN": 0.73}}], "lowest_route_in_any_direction": {"hops_in_a_repeat": 10, "repeat_A": 4.53, "highest_hop": 2, "migration_barrier_eV": {"r²SCAN": 0.73, "PBEsol": 0.74, "RPBE": 0.67}}}], "at_the_interface": [{"defect": "Ge in place of Si, with one Si vacancy", "searched": {"PET-MAD": {"starts": 178, "forms": 139, "paths": 351}, "r²SCAN": {"forms": 52, "paths": 16, "further_tops_looked_at": 37}}, "forms": [{"form": "A", "Ge": {"height_A": -1.0, "neighbours_A": {"Mo": [2.53, 2.53, 2.62, 3.07], "Ti": [2.65, 2.65, 2.96], "Si": [2.86, 2.87, 2.9]}, "next_atom_beyond_those_A": 3.32, "Voronoi_volume_A3": 16.2, "from_the_nearest_Si_site_A": 0.34, "Bader_charge_e": -0.76}, "emptiest_Si_site_before_it_was_emptied": {"height_A": -1.41, "neighbours_A": {"Mo": [2.44, 2.6, 2.64, 2.64], "Si": [2.45, 2.56, 2.56, 2.57, 3.03, 3.03], "Ti": [2.47]}, "next_atom_beyond_those_A": 3.97, "Voronoi_volume_A3": 12.9}, "nearest_atom_to_that_site_now_A": 2.25, "Ge_to_that_A": 2.25, "over_the_lowest_form_eV": {"r²SCAN": 0.0}}, {"form": "B", "Ge": {"height_A": -1.04, "neighbours_A": {"Mo": [2.52, 2.56, 2.78, 2.99], "Si": [2.64, 2.76, 2.85, 3.0], "Ti": [2.68, 2.69, 3.03]}, "next_atom_beyond_those_A": 3.47, "Voronoi_volume_A3": 16.0, "from_the_nearest_Si_site_A": 0.29, "Bader_charge_e": -0.63}, "emptiest_Si_site_before_it_was_emptied": {"height_A": -1.41, "neighbours_A": {"Mo": [2.44, 2.6, 2.64, 2.64], "Si": [2.45, 2.56, 2.56, 2.57, 3.03, 3.03], "Ti": [2.47]}, "next_atom_beyond_those_A": 3.97, "Voronoi_volume_A3": 12.9}, "nearest_atom_to_that_site_now_A": 2.27, "Ge_to_that_A": 2.27, "over_the_lowest_form_eV": {"r²SCAN": 0.06}}, {"form": "C", "Ge": {"height_A": -1.35, "neighbours_A": {"Ti": [2.47], "Mo": [2.5, 2.6, 2.6, 2.64], "Si": [2.51, 2.63, 2.65, 2.66, 3.02, 3.1]}, "next_atom_beyond_those_A": 3.85, "Voronoi_volume_A3": 13.5, "from_the_nearest_Si_site_A": 0.1, "Bader_charge_e": -0.47}, "emptiest_Si_site_before_it_was_emptied": {"height_A": -1.08, "neighbours_A": {"Mo": [2.57, 2.62, 2.64, 2.66], "Si": [2.59, 2.6, 2.68, 2.69], "Ti": [2.7, 2.71]}, "next_atom_beyond_those_A": 3.24, "Voronoi_volume_A3": 14.2}, "nearest_atom_to_that_site_now_A": 2.33, "Ge_to_that_A": 4.45, "over_the_lowest_form_eV": {"r²SCAN": 1.3}}, {"form": "D", "Ge": {"height_A": -1.06, "neighbours_A": {"Mo": [2.6, 2.61, 2.69, 2.7], "Si": [2.6, 2.64, 2.71, 2.78], "Ti": [2.67, 2.7]}, "next_atom_beyond_those_A": 3.26, "Voronoi_volume_A3": 14.5, "from_the_nearest_Si_site_A": 0.02, "Bader_charge_e": -0.56}, "emptiest_Si_site_before_it_was_emptied": {"height_A": -3.41, "neighbours_A": {"Mo": [2.56, 2.6, 2.61, 2.62, 2.62], "Si": [2.6, 2.62, 2.62, 2.63, 2.68, 3.04, 3.21, 3.22, 3.26]}, "next_atom_beyond_those_A": 4.0, "Voronoi_volume_A3": 13.4}, "nearest_atom_to_that_site_now_A": 2.47, "Ge_to_that_A": 4.55, "over_the_lowest_form_eV": {"r²SCAN": 1.71}}, {"form": "E", "Ge": {"height_A": -1.04, "neighbours_A": {"Mo": [2.6, 2.63, 2.69, 2.7], "Si": [2.6, 2.63, 2.71, 2.73], "Ti": [2.66, 2.68]}, "next_atom_beyond_those_A": 3.27, "Voronoi_volume_A3": 14.4, "from_the_nearest_Si_site_A": 0.02, "Bader_charge_e": -0.59}, "emptiest_Si_site_before_it_was_emptied": {"height_A": -3.36, "neighbours_A": {"Mo": [2.57, 2.6, 2.6, 2.6, 2.66], "Si": [2.58, 2.62, 2.62, 2.68, 2.68, 3.24, 3.24, 3.24, 3.24]}, "next_atom_beyond_those_A": 4.08, "Voronoi_volume_A3": 13.6}, "nearest_atom_to_that_site_now_A": 2.47, "Ge_to_that_A": 4.19, "over_the_lowest_form_eV": {"r²SCAN": 1.72}}], "main_hops": [{"hop": 1, "between_forms": ["C", "B"], "atoms_that_move_A": [["Si", 2.44], ["Ge", 2.2]], "Ge_at_the_top": {"height_A": -1.32, "neighbours_A": {"Ti": [2.49], "Si": [2.5, 2.67, 2.69, 2.9], "Mo": [2.55, 2.55, 2.6, 2.81]}, "next_atom_beyond_those_A": 3.24, "Voronoi_volume_A3": 14.8, "Bader_charge_e": -0.46}, "top_over_its_two_ends_eV": {"r²SCAN": [0.5, 1.74]}, "top_over_the_lowest_form_eV": {"r²SCAN": 1.8}}, {"hop": 2, "between_forms": ["one that isn't listed", "one that isn't listed"], "atoms_that_move_A": [["Si", 2.43]], "Si_at_the_top": {"height_A": -2.18, "neighbours_A": {"Mo": [2.37, 2.38, 2.95], "Si": [2.5, 2.52, 2.7, 2.74]}, "next_atom_beyond_those_A": 3.16, "Voronoi_volume_A3": 16.6, "Bader_charge_e": 0.06}, "top_over_the_lowest_form_eV": {"r²SCAN": 2.22}}, {"hop": 3, "between_forms": ["one that isn't listed", "D"], "atoms_that_move_A": [["Si", 2.53]], "Si_at_the_top": {"height_A": -2.08, "neighbours_A": {"Mo": [2.37, 2.39, 2.73], "Si": [2.42, 2.44, 2.65, 2.92]}, "next_atom_beyond_those_A": 3.16, "Voronoi_volume_A3": 16.2, "Bader_charge_e": 0.0}, "top_over_the_lowest_form_eV": {"r²SCAN": 2.23}}, {"hop": 4, "between_forms": ["one that isn't listed", "one that isn't listed"], "atoms_that_move_A": [["Si", 2.4]], "Si_at_the_top": {"height_A": -3.14, "neighbours_A": {"Mo": [2.36, 2.37, 2.85], "Si": [2.46, 2.52, 2.74, 2.83]}, "next_atom_beyond_those_A": 3.09, "Voronoi_volume_A3": 16.4, "Bader_charge_e": 0.06}, "top_over_the_lowest_form_eV": {"r²SCAN": 2.24}}, {"hop": 5, "between_forms": ["D", "E"], "atoms_that_move_A": [["Si", 2.4]], "Si_at_the_top": {"height_A": -3.13, "neighbours_A": {"Mo": [2.36, 2.37, 2.85], "Si": [2.45, 2.51, 2.74, 2.83]}, "next_atom_beyond_those_A": 3.07, "Voronoi_volume_A3": 16.4, "Bader_charge_e": 0.06}, "top_over_its_two_ends_eV": {"r²SCAN": [0.55, 0.55]}, "top_over_the_lowest_form_eV": {"r²SCAN": 2.27}}], "lowest_route_along_[-111]": {"hops_in_a_repeat": 28, "repeat_A": {"[-111]": 4.54, "the normal to [-111]": 7.84}, "highest_hop": 5}, "lowest_route_along_the_normal_to_[-111]": {"hops_in_a_repeat": 28, "repeat_A": {"[-111]": 4.54, "the normal to [-111]": 7.84}, "highest_hop": 5}}], "result": {"in the perfect crystal": {"migration_barrier_eV": {"r²SCAN": 0.73, "PBEsol": 0.74, "RPBE": 0.67}}, "segregation_energy_eV_negative_if_bound": {"r²SCAN": -1.16, "PBEsol": -1.08, "RPBE": -1.04}, "with_the_segregation_energy_counted": {"about": "That difference plus the segregation energy is the change in the activation energy of the flux that this defect carries, while it's dilute and in equilibrium with the perfect crystal. A strongly bound one soon fills its sites, and then gains less. Another defect may carry more."}, "log10_rates": {"about": "The common logarithm of (kT/h) exp(−E/kT), per second, with that migration barrier as E. The prefactor is assumed, and entropies and correlation are left out, so it may be off by a few powers of ten. It's for a defect that is already there.", "at_100_C": {"perfect crystal": {"r²SCAN": 3.0, "PBEsol": 2.9, "RPBE": 3.8, "spread": 0.9}}, "at_400_C": {"perfect crystal": {"r²SCAN": 7.7, "PBEsol": 7.6, "RPBE": 8.1, "spread": 0.5}}}}, "structures": {"of": "Ge in place of Si, with one Si vacancy, at the interface, relaxed in r²SCAN", "cell_A": [[9.0347, 0.0, 0.0], [4.4959, 7.8367, 0.0], [1.122, 0.6498, 23.1592]], "interface_at_z_A": 11.58, "symbols": "Mo Mo Mo Mo N N N N N N N N N Ti Ti Ti Ti Ti Ti Ti Ti Ti Si Si Si Si Si Si Si Si Mo Mo Mo Mo Mo Mo Mo Mo Mo Mo Mo Mo Mo Mo Mo Mo Mo Mo Mo Mo Ti Ti Ti Ti Ti Ti Ti Ti Ti N N N N N N N N N Ti Ti Ti Ti Ti Ti Ti Ti Ti N N N N N N N N N Ti Ti Ti Ti Ti Ti Ti Ti Ti Si Si Si Si Si Si Si Si Si Si Si Si Si Si Si Si Si Si Si Si Si Si Si Si Si Si Si Si Si Si Si Si Si Si Si Si Si Si Ge", "lowest_form_A": [[6.08, 7.78, 22.3], [10.6, 7.78, 22.23], [3.84, 3.87, 22.32], [8.34, 3.87, 22.3], [10.6, 6.02, 18.74], [7.62, 0.83, 18.73], [9.1, 3.43, 18.81], [4.58, 6.04, 18.8], [1.58, 0.82, 18.81], [3.08, 3.43, 18.8], [7.6, 6.05, 18.8], [4.58, 0.82, 18.74], [6.09, 3.43, 18.8], [9.11, 5.2, 19.95], [10.59, 7.78, 19.71], [7.58, 2.53, 19.94], [12.1, 5.19, 19.9], [13.57, 7.78, 19.94], [10.6, 2.55, 20.03], [6.1, 5.18, 20.01], [7.62, 7.78, 19.95], [4.6, 2.54, 19.9], [3.79, 1.31, 22.15], [10.63, 2.57, 22.5], [8.43, 1.29, 22.16], [6.06, 2.59, 22.18], [6.07, 5.16, 22.48], [12.87, 6.44, 22.18], [10.64, 5.1, 22.15], [8.3, 6.46, 22.19], [6.11, 5.18, 1.38], [10.61, 5.18, 1.34], [3.85, 1.25, 1.34], [8.35, 1.25, 1.38], [7.23, 3.22, 3.63], [2.71, 3.22, 3.64], [9.48, 7.13, 3.62], [4.96, 7.14, 3.63], [8.37, 1.26, 5.9], [3.85, 1.25, 5.89], [10.61, 5.18, 5.89], [6.1, 5.18, 5.9], [4.97, 7.13, 8.19], [9.46, 7.12, 8.12], [2.74, 3.23, 8.1], [7.24, 3.22, 8.19], [6.13, 5.19, 10.45], [10.58, 5.29, 10.4], [3.93, 1.18, 10.4], [8.27, 1.2, 10.4], [4.6, 2.57, 12.72], [6.09, 5.17, 12.96], [7.56, 7.76, 12.69], [7.6, 2.58, 12.75], [9.06, 5.16, 12.69], [10.58, 7.78, 12.68], [10.6, 2.55, 12.56], [12.13, 5.17, 12.72], [13.62, 7.77, 12.75], [6.1, 1.69, 13.86], [7.6, 4.3, 13.94], [9.08, 6.9, 13.84], [9.12, 1.7, 13.85], [10.6, 4.29, 13.84], [12.1, 6.91, 13.86], [3.07, 1.69, 13.84], [4.57, 4.29, 13.93], [6.08, 6.92, 13.93], [4.6, 0.81, 15.03], [6.08, 3.39, 15.13], [7.62, 6.06, 15.12], [7.59, 0.81, 15.04], [9.11, 3.42, 15.07], [10.6, 6.05, 15.03], [1.58, 0.82, 15.07], [3.07, 3.42, 15.06], [4.54, 6.05, 15.13], [10.59, 7.78, 16.29], [7.62, 2.56, 16.33], [9.1, 5.15, 16.33], [13.62, 7.8, 16.33], [10.61, 2.56, 16.33], [12.1, 5.15, 16.33], [7.57, 7.8, 16.33], [4.57, 2.56, 16.33], [6.09, 5.17, 16.37], [9.07, 6.9, 17.54], [6.1, 1.7, 17.54], [7.59, 4.3, 17.63], [12.12, 6.91, 17.54], [9.1, 1.68, 17.58], [10.61, 4.3, 17.57], [6.08, 6.91, 17.63], [3.09, 1.69, 17.57], [4.59, 4.3, 17.61], [8.36, 6.49, 1.31], [6.08, 7.78, 1.36], [3.83, 6.48, 1.36], [10.59, 7.78, 1.31], [6.1, 2.56, 1.36], [3.82, 3.86, 1.42], [1.61, 2.58, 1.43], [8.35, 3.87, 1.36], [9.49, 4.53, 3.64], [7.22, 5.82, 3.65], [4.98, 4.53, 3.66], [11.72, 5.82, 3.64], [7.24, 0.61, 3.65], [4.96, 1.9, 3.64], [2.73, 0.6, 3.64], [9.48, 1.9, 3.65], [10.63, 2.57, 5.92], [8.35, 3.87, 5.93], [6.12, 2.58, 5.92], [3.84, 3.87, 5.94], [12.89, 6.49, 5.92], [10.59, 7.78, 5.89], [8.36, 6.48, 5.9], [6.08, 7.78, 5.93], [2.72, 0.64, 8.22], [9.52, 1.93, 8.27], [7.27, 0.62, 8.12], [4.97, 1.91, 8.18], [4.97, 4.52, 8.25], [11.74, 5.82, 8.18], [9.51, 4.5, 8.22], [7.22, 5.82, 8.22], [8.33, 6.47, 10.45], [6.04, 8.06, 10.49], [12.9, 6.49, 10.48], [10.62, 7.8, 10.18], [6.13, 2.58, 10.48], [8.57, 3.7, 10.49], [3.48, 3.66, 10.58]], "top_of_the_easiest_route_A": [[6.08, 7.78, 22.3], [10.6, 7.78, 22.23], [3.84, 3.87, 22.32], [8.34, 3.87, 22.3], [10.6, 6.02, 18.74], [7.62, 0.83, 18.73], [9.1, 3.43, 18.81], [4.58, 6.04, 18.8], [1.58, 0.82, 18.81], [3.08, 3.43, 18.8], [7.6, 6.05, 18.8], [4.58, 0.82, 18.74], [6.09, 3.43, 18.8], [9.11, 5.2, 19.95], [10.59, 7.78, 19.71], [7.58, 2.53, 19.94], [12.1, 5.19, 19.9], [13.57, 7.78, 19.94], [10.6, 2.55, 20.03], [6.1, 5.18, 20.01], [7.62, 7.78, 19.95], [4.6, 2.54, 19.9], [3.79, 1.31, 22.15], [10.63, 2.57, 22.5], [8.43, 1.29, 22.16], [6.06, 2.59, 22.18], [6.07, 5.16, 22.48], [12.87, 6.44, 22.18], [10.64, 5.1, 22.15], [8.3, 6.46, 22.19], [6.11, 5.18, 1.37], [10.6, 5.17, 1.33], [3.84, 1.25, 1.33], [8.34, 1.24, 1.37], [7.22, 3.2, 3.62], [2.71, 3.22, 3.62], [9.48, 7.12, 3.59], [4.95, 7.13, 3.61], [8.35, 1.24, 5.86], [3.82, 1.24, 5.83], [10.61, 5.17, 5.86], [6.11, 5.18, 5.84], [4.96, 7.18, 8.18], [9.44, 7.04, 8.14], [2.63, 3.22, 8.13], [7.32, 3.2, 8.18], [6.06, 5.1, 10.46], [10.6, 5.18, 10.4], [3.88, 1.27, 10.38], [8.33, 1.23, 10.39], [4.6, 2.58, 12.72], [6.09, 5.18, 12.95], [7.59, 7.77, 12.71], [7.6, 2.58, 12.76], [9.07, 5.18, 12.71], [10.59, 7.79, 12.64], [10.62, 2.57, 12.65], [12.14, 5.18, 12.72], [13.6, 7.77, 12.76], [6.09, 1.7, 13.87], [7.61, 4.3, 13.94], [9.09, 6.91, 13.86], [9.12, 1.69, 13.88], [10.6, 4.3, 13.86], [12.1, 6.91, 13.86], [3.08, 1.69, 13.86], [4.57, 4.3, 13.94], [6.09, 6.93, 13.93], [4.6, 0.82, 15.03], [6.09, 3.41, 15.13], [7.61, 6.06, 15.12], [7.59, 0.81, 15.05], [9.1, 3.43, 15.09], [10.6, 6.05, 15.03], [1.58, 0.82, 15.09], [3.08, 3.43, 15.08], [4.56, 6.05, 15.13], [10.59, 7.78, 16.3], [7.62, 2.56, 16.34], [9.11, 5.16, 16.33], [13.62, 7.8, 16.34], [10.61, 2.56, 16.33], [12.1, 5.16, 16.33], [7.58, 7.8, 16.33], [4.57, 2.56, 16.33], [6.09, 5.18, 16.37], [9.07, 6.9, 17.54], [6.1, 1.71, 17.54], [7.59, 4.3, 17.63], [12.12, 6.91, 17.54], [9.1, 1.68, 17.59], [10.61, 4.3, 17.58], [6.08, 6.91, 17.63], [3.09, 1.69, 17.58], [4.59, 4.3, 17.62], [8.36, 6.48, 1.31], [6.08, 7.78, 1.36], [3.83, 6.48, 1.36], [10.59, 7.78, 1.31], [6.1, 2.56, 1.36], [3.82, 3.85, 1.42], [1.6, 2.57, 1.43], [8.35, 3.86, 1.36], [9.49, 4.53, 3.62], [7.21, 5.82, 3.66], [4.98, 4.52, 3.66], [11.72, 5.82, 3.64], [7.23, 0.59, 3.65], [4.96, 1.89, 3.63], [2.73, 0.6, 3.65], [9.47, 1.89, 3.64], [10.62, 2.56, 5.88], [8.34, 3.86, 5.9], [6.08, 2.57, 5.99], [3.86, 3.86, 5.96], [12.9, 6.44, 5.94], [10.56, 7.8, 5.91], [8.35, 6.47, 5.89], [6.08, 7.76, 5.91], [2.8, 0.61, 8.12], [9.48, 1.84, 8.09], [7.21, 0.63, 8.09], [4.97, 3.06, 8.44], [11.78, 5.78, 8.15], [9.47, 4.55, 8.15], [7.12, 5.78, 8.19], [8.38, 6.47, 10.44], [12.85, 6.46, 10.41], [10.59, 7.81, 10.14], [6.14, 2.48, 10.51], [3.75, 3.84, 10.5], [10.57, 2.57, 10.17], [8.39, 3.8, 10.5], [6.07, 7.82, 10.52]]}, "run_times": ["search for forms and paths on the learned potential PET-MAD (134 atoms): 1,297 s on 16 vCPUs (AMD EPYC).", "r²SCAN relaxations of forms, paths and saddles in the DFT code, 19 runs (134 atoms): 26 to 290 s each on one H100.", "force constants on the learned potential PET-MAD, from which DFT's optimiser starts, 15 runs (134 atoms): 35 to 333 s each on 8 vCPUs (AMD EPYC, Intel Xeon).", "search for forms and paths on the learned potential PET-MAD, 16 runs (80 to 134 atoms): 2 to 480 s each on 8 vCPUs (AMD EPYC, Intel Xeon).", "r²SCAN single point, with a search for lower electronic states, in the DFT code, 12 runs (134 to 432 atoms): 36 to 69 s each on one H100.", "PBEsol stresses of the perfect crystal, for its lattice, in the DFT code (3 atoms): 20 s on 16 vCPUs (AMD EPYC).", "PBEsol single point, with a search for lower electronic states, in the DFT code, 5 runs (134 to 432 atoms): 23 to 35 s each on one H100.", "RPBE stresses of the perfect crystal, for its lattice, in the DFT code (3 atoms): 19 s on 16 vCPUs (AMD EPYC).", "RPBE single point, with a search for lower electronic states, in the DFT code, 5 runs (134 to 432 atoms): 22 to 32 s each on one H100.", "r²SCAN single point, with a search for lower electronic states, in the DFT code (135 atoms): 41 s on one H200.", "PBEsol single point, with a search for lower electronic states, in the DFT code (135 atoms): 19 s on one H200.", "RPBE single point, with a search for lower electronic states, in the DFT code (135 atoms): 23 s on one H200.", "r²SCAN relaxations of forms, paths and saddles in the DFT code, 4 runs (80 atoms): 181 to 461 s each on 8 vCPUs (AMD EPYC 9755).", "r²SCAN single point, with a search for lower electronic states, in the DFT code, 8 runs (80 to 81 atoms): 231 to 779 s each on 8 vCPUs (AMD EPYC, AMD EPYC 9755).", "PBEsol single point, with a search for lower electronic states, in the DFT code, 6 runs (80 to 81 atoms): 78 to 242 s each on 8 vCPUs (AMD EPYC, AMD EPYC 9755).", "RPBE single point, with a search for lower electronic states, in the DFT code, 6 runs (80 to 81 atoms): 99 to 230 s each on 8 vCPUs (AMD EPYC, AMD EPYC 9755).", "r²SCAN relaxation (80 atoms): 79 s on 8 vCPUs (AMD EPYC 9755).", "rev-vdW-DF2 stresses of the perfect crystal, for its lattice, in the DFT code (3 atoms): 36 s on 16 vCPUs (Intel Xeon).", "rev-vdW-DF2 single point, with a search for lower electronic states, in the DFT code, 2 runs (80 to 81 atoms): 112 to 140 s each on 8 vCPUs (AMD EPYC, AMD EPYC 9755).", "r²SCAN relaxation (431 atoms): 16 s on one H100.", "rev-vdW-DF2 single point, with a search for lower electronic states, in the DFT code, 2 runs (431 to 432 atoms): 21 to 34 s each on one H100."]}